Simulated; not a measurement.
{"material": "amorphous SiO₂/largely crystalline HfO₂ with an oxide layer of 50% B and 50% Mo", "family": "dipole layers between amorphous silica and largely crystalline hafnia", "design": {"dopant": "Mo", "codopant": "B", "share": 50}, "added_cations_1e14_per_cm2": {"B": 3.63, "Mo": 3.63}, "method": "Learned potentials made this structure. NEP89 quenched the two films, and PET-MAD relaxed them, and then, with every mass set to 25 u, melted the middle of the stack at 5000 K, held it at 3200 K for 4.5 ps, cooled it to 1400 K in 9 ps and then to 100 K, and relaxed it. r²SCAN at 500 eV (PAW, Γ point, dipole correction) then relaxed it for up to 12 steps, towards 0.12 eV/Å. Atoms tagged 0 stayed where the potentials put them, and those tagged 2 moved as one body. The undoped stacks' and crystalline oxides' values were calculated beforehand in the DFT code, with the same PAW files. A threshold shift is the vacuum step of a blank, which is the same stack with a layer of HfO₂, less this stack's.", "check_against_measurements": "This method missed its check: for six elements, differences between mean shifts were 0.32 V off, where 0.25 was allowed and predicting no change gives 0.44. That supports a large change's direction, and not its size. The other quantities are unchecked. No measured shift was compared for B. No measured shift was compared for Mo.", "limits": "There is no silicon channel, gate metal or fixed charge, and the layer was put at the interface by hand. The potentials have no explicit long-range electrostatics. PET-MAD's energies favour large dipoles more than r²SCAN's do, so it probably exaggerates differences between layers. The slab's free faces can set its gap. The melt's height is fixed by an assumed volume for each oxide, which the added thickness mostly repeats.", "note": "This is one small glass. Its step scatters from glass to glass by 0.6 to 1.2 V, depending on the layer, so only the mean of many is a prediction. A state's shares are as the DFT code divides it among the atoms, and another division would give other shares.", "zero_of_the_shifts": "The blank only adds HfO₂ to HfO₂, which should shift nothing, yet its vacuum step lies 0.26 ± 0.05 V from that of the stack with no layer, for an unknown cause. So the zero of these shifts is unsure by about that much, and those from the blank were mostly more negative than the measured ones. This layer's mean shift is negative from the blank and positive from the stack with no layer, so the calculation doesn't show which way it moves a threshold.", "threshold_shift_of_all_cells_V": {"mean": -0.224, "standard_error": 0.072, "cells": 122, "mean_from_the_stack_with_no_layer": 0.048}, "r2SCAN": {"vacuum_step_hafnia_less_silica_eV": -1.338, "slab_gap_eV": 2.069, "highest_filled_state_shares": {"Si": 0.0, "O": 0.95, "Hf": 0.04, "B": 0.0, "Mo": 0.01}, "lowest_empty_state_shares": {"Si": 0.01, "O": 0.35, "Hf": 0.02, "B": 0.02, "Mo": 0.6}, "threshold_shift_V": -0.637, "largest_force_left_eV_per_angstrom": 0.075, "dopants": {"B": {"effective_coordination_number": 2.89, "oxygen_bond_angstrom": 1.371, "share_of_its_oxygens_on_Si": 0.36, "share_of_its_oxygens_on_Hf": 0.45}, "Mo": {"effective_coordination_number": 4.26, "oxygen_bond_angstrom": 1.826, "share_of_its_oxygens_on_Si": 0.29, "share_of_its_oxygens_on_Hf": 0.48}}, "Si_O_Si_bridges": 42, "oxygens_on_one_Si": 12, "O_O_bonds": 0}, "structure_from_the_learned_potentials": {"cell_angstrom": [10.5, 10.5, 30.0], "elements": "Si Si O O O Si O Si Si O O Si O O Si O O O O O O Si O O Si Si Si Si O O O Si O O O O Si O Si O O O O O Si O O O Si O O Si O Si O O Si O O O Si O Si O O O O O Si O Si O O O O Hf O Hf O Hf O O Hf O Hf Hf O O Hf O O O Hf O Hf O Hf O O O Hf O Hf O Hf Hf O Hf O O O O O O O O O O O O Hf O O O O Hf Hf O O Hf O O O Hf Hf Hf O Hf O O Hf O O O B O O B O O O O Mo Mo O B O O O O O Mo O O O Mo O O B O", "tags": "01101100010001111011011010111101100111011111110010010011101000001100010021211111222212222112121221111122111221211121212122121212122221222111221111111111111111111111111111", "positions_angstrom": [[5.265, 9.789, 6.382], [7.526, 5.796, 9.432], [2.517, 8.924, 11.923], [4.364, 3.748, 6.787], [8.604, 5.316, 10.539], [1.58, 5.972, 12.402], [2.082, 4.79, 7.438], [4.171, 7.804, 8.396], [0.012, 1.104, 7.109], [5.438, 0.703, 11.219], [4.382, 6.175, 8.115], [0.307, 8.926, 6.118], [2.952, 1.602, 7.592], [0.278, 2.012, 13.801], [8.835, 9.055, 11.292], [7.164, 2.174, 18.517], [3.095, 6.367, 11.951], [5.263, 8.869, 7.76], [10.079, 3.596, 11.763], [2.287, 9.442, 17.645], [6.665, 4.502, 8.908], [3.658, 7.842, 11.506], [1.751, 2.93, 9.326], [0.81, 10.486, 6.221], [1.135, 8.851, 12.778], [8.231, 9.89, 6.354], [9.74, 7.736, 16.317], [6.505, 7.183, 11.861], [9.24, 4.155, 16.869], [1.32, 10.015, 13.91], [0.596, 0.721, 8.607], [6.999, 1.106, 11.467], [1.448, 4.579, 13.247], [3.448, 6.298, 5.746], [4.139, 8.991, 5.456], [7.829, 8.088, 12.106], [4.128, 1.696, 11.14], [7.255, 2.465, 10.581], [2.056, 1.378, 8.925], [5.134, 8.027, 12.147], [9.278, 8.325, 9.922], [10.06, 9.059, 15.411], [6.517, 6.771, 10.266], [4.625, 7.751, 15.595], [10.1, 4.719, 10.539], [4.751, 3.229, 10.865], [1.498, 8.148, 5.326], [10.365, 4.466, 8.914], [0.117, 3.587, 13.33], [6.758, 9.815, 5.696], [2.825, 8.132, 7.537], [6.046, 3.268, 9.828], [8.307, 6.558, 8.207], [2.994, 7.885, 5.93], [3.869, 8.033, 9.928], [3.042, 0.939, 10.146], [7.305, 1.745, 14.612], [8.932, 0.849, 6.746], [10.229, 9.3, 12.085], [9.318, 9.075, 5.428], [3.603, 5.219, 7.007], [0.397, 2.699, 6.999], [4.455, 2.186, 7.394], [5.073, 0.924, 6.557], [9.705, 6.256, 15.68], [0.699, 5.812, 11.039], [5.297, 2.321, 8.793], [10.45, 8.149, 7.536], [1.056, 3.74, 8.107], [0.201, 7.622, 17.672], [9.045, 8.014, 8.365], [8.076, 9.159, 7.788], [2.045, 5.764, 24.614], [10.424, 9.966, 18.904], [9.041, 5.764, 24.61], [8.924, 8.741, 19.128], [5.908, 9.132, 17.31], [3.782, 6.087, 20.412], [0.772, 0.912, 16.257], [7.384, 0.944, 20.642], [9.034, 2.954, 24.67], [2.04, 0.513, 24.62], [0.292, 1.805, 24.248], [0.296, 0.552, 22.664], [8.951, 3.489, 18.779], [9.048, 9.643, 23.15], [9.046, 0.515, 24.622], [0.291, 3.278, 22.862], [3.793, 7.053, 24.246], [2.691, 6.826, 16.624], [5.42, 7.178, 20.888], [5.543, 8.203, 24.673], [7.263, 6.034, 20.55], [5.538, 0.513, 24.606], [5.541, 8.708, 19.495], [7.301, 0.546, 22.664], [2.044, 4.391, 23.142], [8.982, 4.718, 21.004], [3.836, 7.747, 18.937], [9.039, 2.005, 20.39], [5.876, 4.845, 14.358], [5.525, 9.924, 21.088], [9.038, 4.389, 23.144], [7.279, 5.8, 22.664], [0.232, 5.874, 20.615], [3.694, 0.912, 20.595], [1.84, 1.94, 20.71], [5.536, 4.393, 23.146], [2.045, 2.956, 24.671], [1.734, 7.043, 19.807], [2.043, 8.206, 24.672], [4.864, 2.284, 17.108], [2.108, 10.008, 20.97], [5.651, 1.988, 20.682], [7.298, 8.524, 22.861], [8.657, 1.02, 15.177], [5.538, 5.761, 24.624], [0.384, 2.139, 18.748], [3.781, 0.544, 22.659], [7.011, 8.834, 14.623], [5.544, 9.635, 23.143], [5.536, 2.954, 24.671], [3.615, 2.683, 19.465], [3.794, 8.52, 22.853], [8.974, 9.897, 21.022], [3.788, 1.804, 24.24], [5.484, 3.534, 19.271], [3.79, 3.268, 22.845], [4.327, 5.116, 18.846], [7.292, 7.053, 24.248], [0.296, 8.524, 22.851], [0.298, 5.801, 22.659], [7.286, 3.274, 22.851], [0.287, 0.615, 20.45], [0.296, 7.057, 24.242], [2.045, 9.642, 23.144], [3.797, 5.797, 22.662], [6.064, 0.664, 17.67], [5.574, 4.651, 21.008], [9.272, 7.203, 20.376], [7.289, 1.807, 24.242], [9.048, 8.203, 24.674], [4.684, 3.566, 13.476], [3.408, 1.767, 12.597], [3.96, 2.459, 13.64], [7.302, 4.672, 19.03], [2.104, 4.69, 20.874], [3.851, 6.632, 15.821], [7.053, 3.304, 14.89], [8.32, 8.159, 17.023], [7.175, 1.398, 13.051], [9.683, 4.236, 14.489], [6.483, 7.97, 15.957], [1.751, 3.284, 19.165], [0.216, 4.588, 19.103], [9.536, 4.856, 15.731], [6.023, 1.054, 15.518], [7.304, 10.142, 19.07], [8.062, 10.464, 11.038], [4.568, 0.119, 18.865], [6.777, 6.22, 15.749], [10.5, 0.426, 14.888], [6.487, 5.891, 12.82], [1.02, 7.28, 13.236], [2.241, 3.632, 17.598], [2.134, 7.839, 18.05], [7.138, 7.542, 19.199], [3.83, 1.953, 14.931], [4.819, 1.886, 15.825], [4.191, 5.456, 15.326]]}, "structure_after_r2SCAN": {"cell_angstrom": [10.5, 10.5, 30.0], "elements": "Si Si O O O Si O Si Si O O Si O O Si O O O O O O Si O O Si Si Si Si O O O Si O O O O Si O Si O O O O O Si O O O Si O O Si O Si O O Si O O O Si O Si O O O O O Si O Si O O O O Hf O Hf O Hf O O Hf O Hf Hf O O Hf O O O Hf O Hf O Hf O O O Hf O Hf O Hf Hf O Hf O O O O O O O O O O O O Hf O O O O Hf Hf O O Hf O O O Hf Hf Hf O Hf O O Hf O O O B O O B O O O O Mo Mo O B O O O O O Mo O O O Mo O O B O", "tags": "01101100010001111011011010111101100111011111110010010011101000001100010021211111222212222112121221111122111221211121212122121212122221222111221111111111111111111111111111", "positions_angstrom": [[5.265, 9.789, 6.382], [7.52, 5.804, 9.425], [2.568, 9.039, 11.89], [4.364, 3.748, 6.787], [8.607, 5.355, 10.531], [1.595, 6.103, 12.354], [2.082, 4.79, 7.438], [4.171, 7.804, 8.396], [0.012, 1.104, 7.109], [5.436, 0.791, 11.292], [4.382, 6.175, 8.115], [0.307, 8.926, 6.118], [2.952, 1.602, 7.592], [0.328, 2.168, 13.771], [8.865, 9.128, 11.248], [7.258, 2.471, 18.461], [3.119, 6.475, 11.93], [5.263, 8.869, 7.76], [10.123, 3.696, 11.755], [2.442, 9.63, 17.278], [6.665, 4.502, 8.908], [3.697, 7.938, 11.493], [1.75, 2.931, 9.32], [0.81, 10.486, 6.221], [1.17, 8.993, 12.722], [8.231, 9.89, 6.354], [9.846, 7.938, 16.242], [6.545, 7.264, 11.816], [9.329, 4.405, 16.825], [1.376, 10.178, 13.827], [0.596, 0.721, 8.607], [7.018, 1.158, 11.451], [1.516, 4.712, 13.199], [3.448, 6.298, 5.746], [4.139, 8.991, 5.456], [7.878, 8.149, 12.068], [4.118, 1.772, 11.149], [7.256, 2.505, 10.555], [2.056, 1.378, 8.925], [5.18, 8.115, 12.116], [9.311, 8.356, 9.907], [10.148, 9.235, 15.319], [6.526, 6.818, 10.23], [4.744, 7.834, 15.628], [10.117, 4.793, 10.523], [4.735, 3.298, 10.83], [1.498, 8.148, 5.326], [10.365, 4.466, 8.914], [0.183, 3.74, 13.305], [6.758, 9.815, 5.696], [2.825, 8.132, 7.537], [6.035, 3.288, 9.814], [8.307, 6.558, 8.207], [2.994, 7.885, 5.93], [3.881, 8.09, 9.913], [3.052, 0.98, 10.16], [7.411, 1.888, 14.543], [8.932, 0.849, 6.746], [10.258, 9.434, 12.028], [9.318, 9.075, 5.428], [3.603, 5.219, 7.007], [0.397, 2.699, 6.999], [4.455, 2.186, 7.394], [5.073, 0.924, 6.557], [9.839, 6.462, 15.618], [0.702, 5.915, 10.998], [5.297, 2.321, 8.793], [10.45, 8.149, 7.536], [1.056, 3.74, 8.107], [0.316, 7.882, 17.597], [9.045, 8.014, 8.365], [8.076, 9.159, 7.788], [2.142, 6.136, 24.45], [10.544, 10.284, 18.747], [9.138, 6.136, 24.446], [9.035, 9.078, 19.01], [6.034, 9.42, 17.162], [3.877, 6.423, 20.259], [0.867, 1.083, 16.205], [7.448, 1.29, 20.476], [9.131, 3.326, 24.506], [2.137, 0.885, 24.456], [0.389, 2.177, 24.084], [0.393, 0.924, 22.5], [9.075, 3.836, 18.771], [9.144, 10.015, 22.986], [9.143, 0.887, 24.457], [0.388, 3.65, 22.697], [3.89, 7.425, 24.082], [2.783, 6.905, 16.546], [5.504, 7.534, 20.726], [5.639, 8.575, 24.509], [7.341, 6.373, 20.39], [5.635, 0.885, 24.442], [5.634, 9.044, 19.332], [7.398, 0.918, 22.5], [2.141, 4.763, 22.978], [9.092, 5.045, 20.799], [3.928, 8.083, 18.765], [9.12, 2.346, 20.341], [6.022, 4.953, 14.334], [5.634, 10.287, 20.916], [9.135, 4.761, 22.98], [7.376, 6.172, 22.5], [0.357, 6.238, 20.449], [3.797, 1.26, 20.433], [1.931, 2.292, 20.554], [5.633, 4.765, 22.982], [2.142, 3.328, 24.506], [1.869, 7.369, 19.668], [2.14, 8.578, 24.508], [5.038, 2.647, 16.977], [2.216, 10.367, 20.8], [5.724, 2.358, 20.568], [7.394, 8.896, 22.697], [8.718, 1.137, 15.178], [5.635, 6.133, 24.46], [0.412, 2.486, 18.664], [3.878, 0.916, 22.494], [7.039, 8.961, 14.51], [5.64, 10.007, 22.979], [5.632, 3.326, 24.506], [3.704, 3.024, 19.321], [3.891, 8.892, 22.689], [9.069, 10.24, 20.855], [3.885, 2.176, 24.076], [5.575, 3.863, 19.109], [3.887, 3.64, 22.681], [4.395, 5.451, 18.682], [7.389, 7.425, 24.084], [0.393, 8.896, 22.687], [0.394, 6.173, 22.495], [7.382, 3.646, 22.687], [0.371, 0.968, 20.284], [0.393, 7.429, 24.078], [2.141, 10.014, 22.98], [3.894, 6.169, 22.498], [6.206, 0.965, 17.516], [5.648, 5.018, 20.844], [9.376, 7.542, 20.25], [7.385, 2.179, 24.078], [9.145, 8.576, 24.509], [4.888, 3.588, 13.464], [3.388, 1.934, 12.593], [4.007, 2.59, 13.625], [7.374, 5.006, 18.893], [2.208, 5.022, 20.728], [3.982, 6.704, 15.8], [7.27, 3.458, 14.811], [8.419, 8.361, 16.922], [7.326, 1.474, 13.002], [9.782, 4.434, 14.451], [6.605, 8.14, 15.9], [1.848, 3.615, 19.035], [0.364, 4.949, 18.942], [9.646, 5.067, 15.686], [6.052, 1.29, 15.386], [7.418, 10.457, 18.904], [8.045, 10.504, 10.968], [4.692, 0.474, 18.688], [6.911, 6.382, 15.69], [10.581, 0.599, 14.842], [6.553, 5.978, 12.774], [1.037, 7.421, 13.174], [2.278, 3.821, 17.43], [2.257, 8.077, 17.847], [7.238, 7.882, 19.068], [3.807, 2.135, 14.928], [4.87, 2.154, 15.741], [4.336, 5.526, 15.312]]}, "run_times": ["melt and quench of 2 cells with the learned potential PET-MAD, 64 runs (170 atoms): 2,168 to 5,358 s each on 4 vCPUs (AMD EPYC, Intel Xeon).", "r²SCAN relaxation, 128 runs (170 atoms): 112 to 1,341 s each on 16 vCPUs (AMD EPYC, Intel Xeon).", "HSE06 single point, 4 runs (170 atoms): 652 to 922 s each on 16 vCPUs (AMD EPYC, Intel Xeon)."]}